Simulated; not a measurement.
{"formula": "LaPdSn", "space_group": "P-62m", "property": "optical response and colour of a metal", "method": {"name": "r²SCAN", "program": "dft", "known_error": "In our tests on 21 metals, its reflectance near 633 nm missed the measured one by 4 percentage points in the median, but by 19 to 28 in copper, TiN and AuAl₂, and in an earlier test by 38 in VN."}, "notes": ["The spectrum is that of independent particles, without local fields or spin–orbit coupling. The free electrons' damping isn't calculated, but taken as 0.1 eV. The transitions between bands are smeared by 0.1 eV, and their lifetimes, which would smooth peaks and dips, are left out.", "A reflectance is a flat surface's at normal incidence, and the colour is that of its mirror reflection in daylight. They and ε are means over polarisations. The film is free-standing and has that mean ε, and the sunlight is AM1.5G. The sphere is far smaller than the wavelength, and a value for a range is a mean over photon energy.", "r²SCAN misplaces the f levels of La, so the transitions from or to them are unreliable.", "The lowest plasmon is taken as the first energy at which ε₁ rises through zero with an ε₂ under 2, or under 5 if that zero is sharp. The strongest peak of energy loss can lie far higher. Over 8 eV ε₁ often grazes zero, so the plasmon can be many eV wide, and another zero could have counted. Its energy hasn't been tested against measurement."], "structure": {"cell": {"a": 7.7, "c": 4.212}, "sites": [["La", "3f", 0.4152, 0, 0], ["Pd", "1a", 0, 0, 0], ["Pd", "2d", "1/3", "2/3", 0.5], ["Sn", "3g", 0.7536, 0, 0.5]], "relaxed_in": "r²SCAN", "starting_structure": "a calculated one from the Materials Project"}, "values": {"unscreened_plasma_energy_of_free_electrons_eV": 2.1, "least_unscreened_plasma_energy_over_polarisations_eV": 1.67, "polarisation_of_plasmon_and_onset": "along c", "lowest_plasmon_eV": 12.97, "interband_onset_eV": null, "reflectance_percent": {"450 nm": 48, "550 nm": 51, "633 nm": 55, "650 nm": 55}, "permittivity_at_633_nm": {"ε1": 1.2, "ε2": 22}, "interband_ε2": {"0.5 eV": 16, "0.75 eV": 32, "1 eV": 36, "1.25 eV": 25, "1.5 eV": 31, "2 eV": 21, "3 eV": 13, "5 eV": 8.7}, "colour_CIELAB": {"L*": 77, "a*": 1, "b*": 3, "C*": 4}, "sunlight_absorbed_by_an_opaque_piece_percent": 46, "daylight_through_a_10_nm_film_percent": 24, "width_of_hyperbolic_range_eV": 0.0, "absorption_of_a_small_sphere_in_water_um2_per_um3": {"400 to 700 nm": 15, "700 to 1350 nm": 4.0}, "mean_interband_ε2_from_800_to_2500_nm": 29}, "ground_state": {"method": "r²SCAN", "program": "dft", "energy_above_hull_meV_per_atom": 0, "magnetic_order": "none"}, "notes_on_the_results": {"notes": ["The free electrons' plasma energy is 2.10 eV (1.7 across c and 2.8 along c). The plasmon is given for light polarised along c, where the crystal conducts best. That polarisation's ε₁ first rises through zero at 0.41 eV, but with an ε₂ of 20 that is too damped to count as a plasmon. The lowest zero that is sharp, or has little loss, is the plasmon at 12.97 eV.", "Up to 8 eV, the mean ε₂ of the transitions between bands has a local peak of 39 at 0.9 eV. For light polarised along c, the ε₂ of the transitions between bands is already over 1 at 0.3 eV, the lowest energy that is looked at, so no onset is given. A clear window, in which it stays under 1 just above the plasmon, is looked for only where the plasmon lies under 5 eV.", "At 633 nm, by axis, ε is 2.2 + 24i across c and −0.77 + 19i along c.", "The absorption of a small sphere of it in water has no strong, clear peak between 0.5 and 5 eV, but rises to 59 μm² per μm³ by 5 eV. The sphere's plasmon needs ε₁ near −3.5 and a small ε₂.", "From 2.23 eV to 2.88 eV, ε₁ is negative for one polarisation and positive for another, and that is the widest of several such stretches. But to count as hyperbolic it has to be larger in size than ε₂ in both, and no such range is 0.05 eV wide. Within that stretch it comes nearest at 2.60 eV, where ε is −1.5 + 16i across c and 4.8 + 14i along c."]}, "run_times": {"this_property": ["r²SCAN single point with independent-particle optics (9 atoms, 360 k-points, 112 empty bands): 26 min on 4 vCPUs (AMD EPYC)."]}}